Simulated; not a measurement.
{"formula": "Re4Si7", "space_group": "Cm", "property": "each d shell's own U and V, and the gap and moments with them", "method": {"name": "linear response for U and V in r²SCAN, starting from the crystal as relaxed in r²SCAN", "program": "dft", "settings": {"element": "Re"}, "run_in": "r²SCAN+U", "as_run": ["The DFT code calculated U by linear response in r²SCAN, without spin and with no atom moved, and repeated that until U was self-consistent."], "by_quantity": ["band gap: r²SCAN with its own U and V; with U alone"], "in_general": "U, the repulsion within a d shell, and V, that with the ligands' p shells, come from their occupations' response to shifted levels, self-consistently in r²SCAN, on the ground state's structure and magnetic order. A U belongs to its functional and orbitals, here the 2+ ions'. Gaps missed measured ones by 0.4 eV on average in chlorides, bromides and chalcogenides, and 1 in oxides. MnF₂'s is over 3 eV too narrow. The DFT code calculates the states, their responses and each U and V. Our own scripts take means, gaps and orbitals' shares from its outputs, and the middle of any V that it gives only as a range.", "caveats": ["A U is meant for localised electrons, and where the d bands are wide, as in most alloys, it may make a gap or a moment worse. Our tests against measured gaps had only oxides, chalcogenides and halides.", "U and V are calculated, but the orbitals on which they act were chosen here partly for giving gaps nearer to some measured ones, perhaps including this crystal's.", "The semiconductor called ReSi₂ lacks an eighth of that Si. This is Re₄Si₇, with those vacancies ordered."]}, "notes": ["A U is meant for localised electrons, and where the d bands are wide, as in most alloys, it may make a gap or a moment worse. Our tests against measured gaps had only oxides, chalcogenides and halides."], "structure": {"cell": {"a": 23.149, "b": 3.141, "c": 8.287, "beta": 92.82}, "sites": [["Re", "2a", 0, 0, 0], ["Re", "2a", 0.1161, 0, 0.8585], ["Re", "2a", 0.2455, 0, 0.7395], ["Re", "2a", 0.3711, 0, 0.6078], ["Re", "2a", 0.4972, 0, 0.4774], ["Re", "2a", 0.6223, 0, 0.3676], ["Re", "2a", 0.7462, 0, 0.2566], ["Re", "2a", 0.8706, 0, 0.1137], ["Si", "2a", 0.0381, 0, 0.2838], ["Si", "2a", 0.0774, 0, 0.5743], ["Si", "2a", 0.1728, 0, 0.1298], ["Si", "2a", 0.2035, 0, 0.4497], ["Si", "2a", 0.3287, 0, 0.3127], ["Si", "2a", 0.3414, 0, 0.8926], ["Si", "2a", 0.4528, 0, 0.1852], ["Si", "2a", 0.5301, 0, 0.7793], ["Si", "2a", 0.5823, 0, 0.0718], ["Si", "2a", 0.6634, 0, 0.6761], ["Si", "2a", 0.7597, 0, 0.9702], ["Si", "2a", 0.7896, 0, 0.5454], ["Si", "2a", 0.9157, 0, 0.4161], ["Si", "2a", 0.9227, 0, 0.797]], "relaxed_in": "r²SCAN", "starting_structure": "a calculated one from the Materials Project"}, "values": {"mean_U_by_linear_response_in_r²SCAN_in_eV": 3.69, "mean_V_to_the_ligands_by_linear_response_in_r²SCAN_in_eV": null, "band_gap_by_r²SCAN+U+V_in_eV": "0.6 (with U alone)", "band_gap_by_r²SCAN+U_with_its_own_U_and_no_V_in_eV": 0.6, "largest_moment_of_an_atom_by_r²SCAN+U+V_in_μB": "0 (with U alone)"}, "notes_on_the_results": {"notes": ["The DFT code calculated U by linear response in r²SCAN, without spin and with no atom moved, and repeated that until U was self-consistent.", "U: Re1 3.68, Re2 3.71, Re3 3.65, Re4 3.64, Re5 3.69, Re6 3.78, Re7 3.66 and Re8 3.68 eV. The term between neighbours, V, is calculated here only for bonds to C, N, P, As, Sb, O, S, Se, Te, F, Cl, Br or I, and these atoms have none.", "Raising the d levels of one Re atom drives electrons out of its shell at 0.625 per eV with the potential held, and at 0.189 once the other electrons have responded, on average over the Re atoms. U is roughly the difference of those two rates' reciprocals.", "Occupations of the natural d orbitals, out of 1: Re1, 6.14 electrons, 0.72, 0.68 × 2, 0.55, 0.45 of each spin; Re2, 6.11 electrons, 0.73, 0.71, 0.66, 0.51, 0.44 of each spin; Re3, 6.10 electrons, 0.73, 0.70, 0.66, 0.53, 0.43 of each spin. The other atoms' are left out.", "Band gap: U gives 0.60 eV, and plain r²SCAN gives none.", "Within 0.3 eV of the k-mesh's band edges, the valence band is 96% Re d, and the conduction band 38% Re d and 62% other orbitals. Here d is counted on the 2+ ions' orbitals, and the other orbitals are all the rest, such as s bands and the other cations' empty shells."]}, "run_times": {"this_calculation": ["r²SCAN+U self-consistent Hubbard parameters by DFPT with ground states and bands (22 atoms, 24 k-points, 3-point q-mesh): 5.5 min on 32 vCPUs (AMD EPYC)."]}}